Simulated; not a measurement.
{"formula": "MoCrIr6", "space_group": "P-6m2", "property": "plasma frequency and Fermi velocity", "method": {"name": "r²SCAN", "program": "The DFT code and BoltzTraP2 26.3.1", "known_error": "In our tests on 28 metals, its plasma frequencies missed the measured ones by 13% in the median and were mostly too high, most of all in the magnets Fe and FeSn, at 1.7 and 2.6 times the measured."}, "notes": ["BoltzTraP2 interpolated the bands from 152 irreducible k-points. The sums over the Fermi surface are at 300 K, without spin–orbit coupling. The plasma frequency is Drude's, unscreened. All electrons are taken to have one mean free path λ, which isn't calculated. Correlations that make electrons heavier are left out.", "These are the figures of the magnetic order that is given, and can change much with that order.", "The remaining notes are on the crystal's structure and ground state.", "r²SCAN puts the magnetic metals Cr, Fe and Co too low in energy beside many of their compounds, so one that has been made can seem unstable, most of all where that element is among its competing phases.", "r²SCAN can give a metal moments that are too large, or that the real one lacks, and can choose the wrong order."], "structure": {"cell": {"a": 5.464, "c": 4.36}, "sites": [["Mo", "1a", 0, 0, 0], ["Cr", "1d", "1/3", "2/3", 0.5], ["Ir", "3j", 0.4992, 0.5008, 0], ["Ir", "3k", 0.8326, 0.1674, 0.5]], "relaxed_in": "r²SCAN", "starting_structure": "a calculated one from the Open Quantum Materials Database"}, "values": {"plasma_frequency_eV": 5.23, "rms_fermi_velocity_1e5_m_per_s": 4.86, "resistivity_times_mean_free_path_1e-16_ohm_m2": 9.48, "lowest_plasma_frequency_eV": 4.99, "highest_plasma_frequency_eV": 5.69, "resistivity_times_mean_free_path_along_best_axis_1e-16_ohm_m2": 7.8, "resistivity_times_mean_free_path_along_worst_axis_1e-16_ohm_m2": 10.6, "spin_polarisation_of_current_percent": 19}, "ground_state": {"method": "r²SCAN", "program": "dft", "energy_above_hull_meV_per_atom": 23, "magnetic_order": "ferromagnetic"}, "notes_on_the_results": {"notes": ["The plasma frequency is 4.99 eV in the ab plane and 5.69 along c, with a root mean square of 5.23.", "The resistivity times λ is 10.6 × 10⁻¹⁶ Ω m² in the ab plane and 7.80 along c, with a harmonic mean of 9.48.", "The mean plasma frequency is 4.04 eV for the majority spin and 3.33 eV for the minority spin, which add in squares. In these sums the two spins have 0.45 and 0.18 states per eV and atom, with root-mean-square velocities of 4.42 and 5.82 × 10⁵ m/s. With one relaxation time, the current's spin polarisation is 19%, in favour of the majority spin."]}, "run_times": {"this_property": ["r²SCAN single point with band energies, 3 runs (8 atoms, 972 k-points, spin-polarised): from 11 s (bands at 72 k-points) to 35 s (bands at 320 k-points) on 16 vCPUs (AMD EPYC), summing to 68 s.", "BoltzTraP2, band interpolation and Boltzmann transport, 2 runs (8 atoms, 17 bands): 12 s (72 irreducible k-points) and 12 s (152 irreducible k-points) on 4 vCPUs (Intel Xeon).", "Together these used 20 vCPU-minutes."]}}